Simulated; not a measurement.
{"formula": "ScIr2O6", "space_group": "P-31m", "property": "plasma frequency and Fermi velocity", "method": {"name": "r²SCAN", "program": "The DFT code and BoltzTraP2 26.3.1", "known_error": "In our tests on 28 metals, its plasma frequencies missed the measured ones by 13% in the median and were mostly too high, most of all in the magnets Fe and FeSn, at 1.7 and 2.6 times the measured."}, "notes": ["BoltzTraP2 interpolated the bands from 330 irreducible k-points. The sums over the Fermi surface are at 300 K, without spin–orbit coupling. The plasma frequency is Drude's, unscreened. All electrons are taken to have one mean free path λ, which isn't calculated. Correlations that make electrons heavier are left out.", "These are the figures of the magnetic order that is given, and can change much with that order.", "The remaining notes are on the crystal's structure and ground state.", "Without a U, r²SCAN can turn an insulating oxide or halide with moments into a metal.", "The magnetic orders were compared without spin–orbit coupling, which is strong on Ir, and can change which is lowest.", "r²SCAN can give a metal moments that are too large, or that the real one lacks, and can choose the wrong order."], "caution": "The crystal's structure or ground state is in some doubt; see the notes after the results.", "structure": {"cell": {"a": 5.08, "c": 4.562}, "sites": [["Sc", "1a", 0, 0, 0], ["Ir", "2d", "1/3", "2/3", 0.5], ["O", "6k", 0.3447, 0, 0.2642]], "relaxed_in": "r²SCAN", "starting_structure": "a calculated one from the Alexandria database"}, "values": {"plasma_frequency_eV": 1.66, "rms_fermi_velocity_1e5_m_per_s": 1.6, "resistivity_times_mean_free_path_1e-16_ohm_m2": 29.7, "lowest_plasma_frequency_eV": 0.45, "highest_plasma_frequency_eV": 2.01, "resistivity_times_mean_free_path_along_best_axis_1e-16_ohm_m2": 20.4, "resistivity_times_mean_free_path_along_worst_axis_1e-16_ohm_m2": 331}, "ground_state": {"method": "r²SCAN", "program": "dft", "energy_above_hull_meV_per_atom": 110, "magnetic_order": "antiferromagnetic"}, "notes_on_the_results": {"notes": ["The plasma frequency is 2.01 eV in the ab plane and 0.45 along c, with a root mean square of 1.66. On their own k-mesh, these sums have 0.47 states per eV and atom at the Fermi level.", "The resistivity times λ is 20.4 × 10⁻¹⁶ Ω m² in the ab plane and 331 along c, with a harmonic mean of 29.7.", "The remaining notes are on the crystal's structure and ground state.", "The Ir ions lie on a symmetry axis and, by a rough count from the net moment, may have their d level partly filled. Uniform strains that split it led to no clearly lower state, but no run started from a Jahn–Teller distortion that alternates from ion to ion. So r²SCAN could have missed a gap that needs such a distortion, or an order of the orbitals or charges."]}, "run_times": {"this_property": ["r²SCAN single point with band energies, 5 runs (18 atoms, 600 k-points, spin-polarised): from 25 s (bands at 50 k-points) to 57 s (bands at 320 k-points) on 16 vCPUs (AMD EPYC), summing to 3.3 min.", "BoltzTraP2, band interpolation and Boltzmann transport, 3 runs (18 atoms, 16 bands): from 4 s (50 irreducible k-points) to 7 s (330 irreducible k-points) on 4 vCPUs (AMD EPYC), summing to 15 s.", "Together these used 54 vCPU-minutes."]}}